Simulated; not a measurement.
{"formula": "HoPt2", "space_group": "Fd-3m", "property": "relaxed structure and ground state", "method": {"name": "rVV10", "program": "VASP 6.6.1", "in_general": "The crystal is relaxed with density functional theory in VASP, a plane-wave PAW code, using rVV10, a nonlocal van der Waals functional, with spin. DFT starts from a learned potential's guess (PET-MAD or PET-OMat) where that lies near the starting structure, and from the starting structure too where the guess goes far. A few collinear magnetic orders are tried wherever a moment survives, and the relaxation keeps the starting symmetry unless such an order lowers it. All this is at 0 K, for perfectly ordered crystals, without zero-point energy, spin–orbit coupling or a Hubbard U. VASP gives the energies, forces and stresses, and our own optimiser moves the atoms and the cell, with the stress corrected for the finite cutoff.", "caveats": ["Holding 4f in the core can leave false steps in formation energy against La and Lu, which keep it in the valence. We haven't measured them in rVV10. A frozen 4f shell overstates the lanthanides' contraction. In our r²SCAN tests against measured cells, insulators' volumes were typically 2% too large with Pr or Nd and 1 to 2% too small with Dy to Tm, against 0.5% too large with Y, La or Lu.", "Our PAW files hold the 4f electrons of Ho in the core, as those of a trivalent ion, so its 4f moments and levels are left out unless a method treats that shell by name."]}, "notes": ["Ho is calculated as trivalent, with its 4f electrons held in the core, so their moment and levels are left out.", "Holding 4f in the core can leave false steps in formation energy against La and Lu, which keep it in the valence. We haven't measured them in rVV10. A frozen 4f shell overstates the lanthanides' contraction. In our r²SCAN tests against measured cells, insulators' volumes were typically 2% too large with Pr or Nd and 1 to 2% too small with Dy to Tm, against 0.5% too large with Y, La or Lu."], "structure": {"origin_choice": 2, "cell": {"a": 7.745}, "sites": [["Ho", "8a", 0.125, 0.125, 0.125], ["Pt", "16d", 0.5, 0.5, 0.5]], "relaxed_in": "rVV10", "starting_structure": "a measured one from the Crystallography Open Database", "before_relaxation": {"space_group": "Fd-3m", "origin_choice": 2, "cell": {"a": 7.586}, "sites": [["Ho", "8a", 0.125, 0.125, 0.125], ["Pt", "16d", 0.5, 0.5, 0.5]]}}, "values": {"volume_Å3_per_atom": 19.36, "density_g_per_cm3": 15.87, "formation_energy_eV_per_atom": -1.075, "band_gap_eV": 0.0, "magnetic_order_without_4f_moments": "none"}, "measured": ["Measured at an unlisted temperature: a = 7.586 Å (Transactions of the Metallurgical Society of AIME 236, 1509, 1966; COD 1537883). The relaxed volume is 6.4% larger."], "notes_on_the_results": {"notes": ["Relaxed HoPt₂: space group Fd-3m, 6 atoms in the primitive cell, 19.36 Å³ per atom, 15.87 g/cm³", "Neighbours: Ho has 12 Pt at 3.21 Å and 4 Ho at 3.35 Å. Pt has 6 Pt at 2.74 Å and 6 Ho at 3.21 Å [icosahedron].", "Formation energy: −1.075 eV per atom, from hcp Ho (space group P6_3/mmc) and fcc Pt (space group Fm-3m).", "Magnetism: no moments. No lower state came from starting with parallel spins. Ho's 4f moment is left out, since its 4f electrons are held in the core.", "Band gap (rVV10): none, so it is a metal. The density of states at the Fermi level, averaged over about 0.1 eV, is 0.61 per eV per atom."]}, "run_times": {"this_calculation": ["The learned potential PET-OMat, first guess at the structure, which DFT may not use (6 atoms): 7 s on 4 vCPUs (AMD EPYC).", "VASP, rVV10 single point, 4 runs (6 atoms): from 21 s (6×6×6 k-mesh, light settings) to 49 s (6×6×6 k-mesh, spin-polarised, light settings) on 16 vCPUs, summing to 2.2 min.", "The learned potential PET-OMat, finite-difference Hessian to precondition DFT's relaxation (6 atoms): 9 s on 4 vCPUs (AMD EPYC).", "VASP, rVV10 relaxation (6 atoms, 6×6×6 k-mesh, 3 steps): 68 s on 16 vCPUs (AMD EPYC).", "VASP, rVV10 single point with band energies (6 atoms, 7×7×7 k-mesh, bands at 45 k-points): 45 s on 16 vCPUs (Intel Xeon).", "Together these used 66 vCPU-minutes."]}}